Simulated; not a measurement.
{"formula": "CrCmO4", "space_group": "I4_122", "property": "refractive index and optical absorption", "method": {"name": "r²SCAN+U by independent particles, moved to HSE06's gap, without excitons, local fields, phonons or spin–orbit coupling", "program": "dft", "known_error": "We have no test on magnets, and in our tests on 54 other crystals with direct gaps over 1.2 eV, it missed the refractive index measured below the gap by 3% on average."}, "notes": ["Spin–orbit coupling, which is left out, narrows the band gap by an estimated 0.05 eV, and may move the onsets by as much.", "HSE06 can hold up moments and open a false gap in a compound that is really a metal, as many with one d electron or a mixed valence are.", "The onsets share the error of HSE06's gap. We have no test on such magnets, and in our tests on four magnetic dioxides of actinides HSE06 missed the measured gap by 0.3 eV on average.", "Coordinates of k are in the reciprocal axes of the conventional cell.", "The remaining notes are on the crystal's structure and ground state.", "Nearly all the compounds of Cm from which the hull is built are copies of like elements' compounds, so a missing competing phase is likelier than usual.", "In our tests on oxides, the gap in r²SCAN with a U missed measured ones by 0.5 eV on average, and was about as often too wide as too narrow.", "r²SCAN+U can choose the wrong magnetic order, or give one to a crystal that really has none.", "With a U, an order of the d orbitals can distort a crystal far more than it really does."], "caution": "Some of these results are doubtful; see the notes after them.", "values": {"refractive_index_at_long_wavelengths": 2.31, "electronic_permittivity": 5.32, "refractive_index_at_589_nm": 2.9, "refractive_index_at_589_nm_by_polarisation": {"across c": 2.84, "along c": 3.01}, "birefringence_at_long_wavelengths": 0.163, "birefringence_at_589_nm": 0.173, "abbe_number": null, "onset_of_direct_absorption_at_1_per_μm_eV": 2.29, "onset_above_band_gap_eV": 0.33, "onset_of_direct_absorption_at_10_per_μm_eV": 2.29, "direct_absorption_at_589_nm_per_μm": 0, "efficiency_of_an_ideal_solar_cell_0.5_μm_thick_by_direct_absorption_percent": 9.9}, "structure": {"cell": {"a": 7.269, "c": 6.382}, "sites": [["Cr", "4a", 0, 0, 0], ["Cm", "4b", 0, 0, 0.5], ["O", "16g", 0.0047, 0.6805, 0.4194]], "relaxed_in": "r²SCAN+U (U = 1 eV on Cr)", "starting_structure": "a guess, made by putting other elements into another crystal's structure, with its cell estimated from like compounds, by learned potentials and a fit to DFT's volumes"}, "ground_state": {"method": "r²SCAN+U", "program": "dft", "energy_above_hull_meV_per_atom": 0, "magnetic_order": "ferromagnetic"}, "notes_on_the_results": {"notes": ["Every transition is moved up by 1.73 eV, which makes the least direct gap 2.29 eV, as in HSE06. The band gap in HSE06 is 1.96 eV, and without phonons nothing is absorbed between the two.", "The transition across r²SCAN+U's least direct gap, at the zone-boundary point k = (0.5, 0, 0.5), is weak: its Kane energy 2|p|²/m is 0.03 eV, as a mean over polarisations (0.00 across c and 0.09 along c). No transition at that point up to 3.0 eV higher has a mean Kane energy of 1 eV. But absorption is strong just above that gap, so the transition across the least direct gap doesn't describe the edge.", "Up to 9 eV, the mean ε₂, smoothed by 0.1 eV, has peaks of 9.2 at 2.4 eV, 3.0 at 3.8 eV and 4.8 at 5.8 eV.", "The mean index doesn't rise from 656 nm to 486, where it is 2.62 and 0.97, so it has no Abbe number.", "Sunlight (AM1.5G) offers 15.5 mA/cm² above the band gap of 1.96 eV, of which a film 500 nm thick on a mirror, with no reflection at its front, absorbs 6.6 by direct transitions. With only the radiative loss of a perfect absorber with that gap, a film's efficiency would be 9.9%. With so indirect a gap a real film also absorbs with a phonon's help, as silicon does, and could be far more efficient. That is as uncertain as the absorption near the edge.", "The shift exceeds the gap that it corrects, so the strength of the absorption near the edge is uncertain. Where that absorption is strong, the index is uncertain too, even at long wavelengths. In a magnet one shift for all transitions is crude, and those within an ion's own shell, which colour many such crystals, are missing. If p, d or f levels of Cm form a band edge, spin–orbit coupling mixes them, which can brighten a weak or forbidden transition, though not one that parity forbids. r²SCAN+U misplaces the f levels of Cm, so the transitions from or to them are unreliable.", "The remaining notes are on the crystal's structure and ground state.", "The crystal's structure is within 0.1 Å of space group I4_1/amd.", "The crystal's relaxation began in space group I4_1/amd with 12 atoms in the primitive cell, and didn't keep that symmetry."]}, "run_times": {"this_property": ["HSE06 single point with band energies (12 atoms, 45 k-points, bands at 5 k-points, spin-polarised): 18 min on 16 vCPUs (Intel Xeon).", "r²SCAN+U single point with independent-particle optics, 2 runs (12 atoms, 256 k-points, spin-polarised): 2.8 min (1 k-point for the optics, 50 empty bands) and 14 min (71 empty bands, k·p interpolation between the k-points) on 4 vCPUs (Intel Xeon).", "Together these used 6.0 vCPU-hours."]}}